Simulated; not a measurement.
{"formula": "MgRh", "space_group": "Pm-3m", "property": "surface energy and work function", "of": {"face": "(1 1 0)", "termination": "MgRh, with MgRh at 2.18 Å beneath it as cut"}, "method": {"name": "r²SCAN on a slab", "program": "dft", "known_error": "In our r²SCAN tests, work functions were 0.2 eV too low on average and up to 0.7 (37 faces of 16 crystals), and five elements' mean surface energies within 21% of measurement; compounds' are untested."}, "notes": ["The surface stress is rough: in our test on one face of a metal, it went from 0.8 to 1.9 N/m with the mesh and the thickness.", "The cut breaks 29.6 Mg–Rh (2.68 Å), 14.8 Mg–Mg (3.09 Å) and 14.8 Rh–Rh (3.09 Å) bonds per nm², for the two new faces together.", "The slab is bare and stoichiometric. A learned potential (PET-OMat) chose its cut and starting positions, from which r²SCAN relaxed it. A reconstruction may have been missed, and no other thickness was tried."], "structure": {"cell": {"a": 3.09}, "sites": [["Mg", "1a", 0, 0, 0], ["Rh", "1b", 0.5, 0.5, 0.5]], "relaxed_in": "r²SCAN", "starting_structure": "a measured one from the Crystallography Open Database", "slab": {"atoms": 14, "thickness_A": 15.3, "surface_cell": {"a": 3.09, "b": 4.37, "gamma": 90.0}}}, "values": {"surface_energy_J_per_m2": 1.71, "work_function_eV": 4.32, "tensile_surface_stress_averaged_over_directions_N_per_m": 1.4, "outer_atoms_move_out_from_slab_middle_A": {"Rh": -0.12, "Mg": 0.07}}, "ground_state": {"method": "r²SCAN", "program": "dft", "energy_above_hull_meV_per_atom": 0, "magnetic_order": "none"}, "run_times": {"this_property": ["The learned potential PET-OMat, first guess at the structure, which DFT may not use (2 atoms): 12 s on 4 vCPUs (AMD EPYC).", "The learned potential PET-OMat, screening and relaxations of candidate slabs, 3 runs (at most 112 atoms): from 29 s (1 face) to 53 s (7 faces) on 16 vCPUs (AMD EPYC), summing to 2.0 min.", "r²SCAN relaxation in a fixed cell (14 atoms, 108 k-points, cell with vacuum, 5 steps): 43 s on 4 vCPUs (Intel Xeon 6975P-C).", "r²SCAN relaxation in a fixed cell, 3 runs (cell with vacuum): from 11 s (10 atoms, 144 k-points, 4 steps) to 74 s (36 atoms, 45 k-points, 6 steps) on 16 vCPUs (AMD EPYC), summing to 1.8 min.", "r²SCAN single point, 3 runs (cell with vacuum): from 16 s (18 atoms, 169 k-points) to 59 s (36 atoms, 104 k-points) on 16 vCPUs, summing to 2.0 min.", "r²SCAN single point, 5 runs: from 11 s (2 atoms, 6,804 k-points) to 52 s (4 atoms, 3,848 k-points) on 4 vCPUs, summing to 2.1 min.", "Together these used 1.7 vCPU-hours.", "These runs were for 4 cuts of its faces together."]}}